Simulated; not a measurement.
{"formula": "Sc2HfCuAu2Zn3", "space_group": "Amm2", "property": "relaxed structure and formation energy", "method": {"name": "r²SCAN", "program": "our DFT code", "known_error": "On alloys and other crystals with few anions or none in our tests, it missed measured formation enthalpies by 0.05 eV per atom and volumes by 1.5% on average. Its competing phases and elements may have used any of our builds. Put on one zero, their energies agreed within 0.13 meV per atom in nine of ten, but about one magnetic run in fifty ended in another state."}, "notes": ["A learned potential took the relaxation's first steps, and DFT finished it. No distortion of lower symmetry was looked for, except any that an order of spins or orbitals brings, so the crystal may be unstable against one.", "The values with spin–orbit coupling rest on a further run, with no atom moved. All the others leave it out. In our tests on six compounds, our DFT code and VASP differed by 0.01 eV per atom on average in the coupling's effect on the formation energy.", "The hull is built from a list of measured and predicted phases of these elements, in the same method. Most of those were relaxed by a learned potential and then loosely by DFT, which in a few left the potential's cell as it was.", "In our tests the cohesive energies of 22 transition metals missed by 0.4 eV per atom on average, and a compound carries its elements' errors in proportion.", "The states at the Fermi level are averaged over about 0.1 eV.", "A label such as Zn1 counts that element's sites, in the structure's order.", "The formation energy is relative to hcp Sc (ferromagnetic in r²SCAN, unlike the real metal; the moments lower that metal by about 40 meV per Sc atom), hcp Hf, fcc Cu, fcc Au and hcp Zn.", "Our list of phases has no other structure of this formula, so none was compared."], "structure": {"cell": {"a": 3.54, "b": 12.364, "c": 7.106}, "sites": [["Sc", "4d", 0, 0.1995, 0], ["Hf", "2a", 0, 0, 0.4008], ["Cu", "2a", 0, 0, 0.7959], ["Au", "4e", 0.5, 0.1663, 0.3014], ["Zn", "2b", 0.5, 0, 0.047], ["Zn", "4e", 0.5, 0.1244, 0.677]], "relaxed_in": "r²SCAN", "before_relaxation": {"source": "a calculated one from the Open Quantum Materials Database", "space_group": "Amm2", "cell": {"a": 3.551, "b": 12.475, "c": 7.167}, "sites": [["Sc", "4d", 0, 0.1996, 0], ["Hf", "2a", 0, 0, 0.3996], ["Cu", "2a", 0, 0, 0.795], ["Au", "4e", 0.5, 0.1658, 0.3016], ["Zn", "2b", 0.5, 0, 0.0479], ["Zn", "4e", 0.5, 0.1254, 0.6762]]}}, "values": {"formation_energy_eV_per_atom": -0.515, "energy_above_hull_meV_per_atom": 17, "cohesive_energy_eV_per_atom": 3.8, "band_gap_eV": 0.0, "states_at_fermi_level_per_eV_per_atom": 0.64, "unenhanced_sommerfeld_coefficient_mJ_per_K2_per_mol_of_atoms": 1.5, "density_g_per_cm3": 9.85, "volume_Å3_per_atom": 17.28, "magnetic_order": "none", "formation_energy_with_spin_orbit_eV_per_atom": -0.542, "band_gap_with_spin_orbit_eV": 0.0, "states_at_fermi_level_with_spin_orbit_per_eV_per_atom": 0.59, "dimensions_of_bonding": 3, "is_polar": true, "nearest_neighbours_Å": {"Cu–Zn": 2.49, "Au–Zn": 2.72, "Hf–Au": 2.8, "Sc–Au": 2.81}, "neighbours": {"Sc": "4 Au at 2.81 Å, 1 Cu at 2.86 Å, 6 Zn (2 at 3.04, 2 at 3.05 and 2 at 3.08 Å) and 2 Sc at 3.54 Å", "Hf": "4 Au at 2.80 Å, 1 Cu at 2.81 Å, 6 Zn (4 at 3.06 and 2 at 3.07 Å) and 2 Hf at 3.54 Å", "Cu": "6 Zn (4 at 2.49 and 2 at 2.51 Å), 1 Hf at 2.81 Å and 2 Sc at 2.86 Å", "Au": "3 Zn (1 at 2.72 and 2 at 2.74 Å), 2 Hf at 2.80 Å and 4 Sc at 2.81 Å", "Zn1": "2 Cu at 2.51 Å, 2 Au at 2.74 Å, 2 Zn at 3.05 Å, 4 Sc at 3.05 Å and 2 Hf at 3.07 Å", "Zn2": "2 Cu at 2.49 Å, 2 Au at 2.72 and 2.74 Å, 4 Sc (2 at 3.04 and 2 at 3.08 Å), 2 Zn at 3.05 and 3.07 Å and 2 Hf at 3.06 Å"}, "shortest_distances_of_other_pairs_Å": {"Cu–Cu": 3.54, "Au–Au": 3.54, "Sc–Hf": 3.77}, "lowest_mixture_of_other_formulas": [{"formula": "ScAuZn", "space_group": "P-62m", "share_of_atoms": 0.667, "formation_energy_eV_per_atom": -0.669, "structure_is_from": "OQMD"}, {"formula": "HfCuZn", "space_group": "P-62m", "share_of_atoms": 0.333, "formation_energy_eV_per_atom": -0.256, "structure_is_from": "Alexandria"}], "energy_above_that_mixture_meV_per_atom": 17}, "notes_on_the_results": {"notes": ["No lower state came from starting with parallel or opposed spins."]}, "run_times": {"relaxation_and_ground_state": ["The learned potential PET-MAD, first guess at the structure, which DFT may not use (9 atoms): 12 s on 4 vCPUs (AMD EPYC).", "Our DFT code, r²SCAN single point, 10 runs (9 atoms): from 17 s (210 k-points, light settings) to 45 s (210 k-points, spin-polarised, light settings) on 4 vCPUs (AMD EPYC), summing to 4.7 min.", "Our DFT code, r²SCAN single point, 4 runs (18 atoms, spin-polarised, light settings): from 14 s (5×5×5 k-mesh) to 23 s (112 k-points) on 16 vCPUs (AMD EPYC), summing to 80 s.", "Our DFT code, r²SCAN relaxation, 2 runs (9 atoms, 5 steps): 20 s (275 k-points) and 34 s (576 k-points) on 16 vCPUs (AMD EPYC).", "Our DFT code, r²SCAN single point with band energies (9 atoms, 288 k-points, bands at 228 k-points): 20 s on 16 vCPUs (AMD EPYC).", "Our DFT code, r²SCAN single point with density of states (9 atoms, 128 k-points, 1,024-point k-mesh for the density of states): 15 s on 16 vCPUs (AMD EPYC).", "Our DFT code, r²SCAN+SOC single point with density of states (9 atoms, 128 k-points, 1,024-point k-mesh for the density of states): 43 s on 16 vCPUs (AMD EPYC).", "Together these used 76 vCPU-minutes."]}}